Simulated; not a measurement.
{"formula": "MgMn2Fe2(PO4)4", "space_group": "P1", "property": "electric field gradients and quadrupole couplings", "method": {"name": "r²SCAN+U (U = 1.7 eV on Mn and 2.5 eV on Fe)", "program": "dft", "known_error": "In our tests on 74 crystals, none a known magnet or with a U, 83 quadrupole couplings lay typically 10% from the measured ones, but small ones can be far off, and in four salts with nearly degenerate d orbitals Fe's Mössbauer splittings were mostly 1.6 to 3 times too large."}, "notes": ["The gradients are for atoms at rest. Vzz is the tensor's principal value of largest size. A coupling is the size of eQVzz/h, for the isotope's tabulated quadrupole moment Q (Stone, IAEA, INDC(NDS)-0833, 2021). A site's number counts its element's sites in the structure's order.", "The gradients are those of the magnetic state, whose order, uneven filling of the orbitals or slight distortion can give a site a gradient or an asymmetry that the structure's symmetry forbids. Where it makes a site's atoms differ, the largest is given. An NQR line leaves out the hyperfine field of that order, which would split it.", "The remaining notes are on the crystal's structure and ground state.", "In our tests on oxides, the gap in r²SCAN with a U missed measured ones by 0.5 eV on average, and was about as often too wide as too narrow.", "r²SCAN+U can choose the wrong magnetic order, or give one to a crystal that really has none."], "caution": "Some of these results are doubtful; see the notes after them.", "structure": {"cell": {"a": 4.801, "b": 6.03, "c": 10.11, "alpha": 90.54, "beta": 92.73, "gamma": 90.66}, "sites": [["Mg", "1a", -0.0028, 0.0006, 0.0005], ["Mn", "1a", 0.4796, 0.277, 0.7734], ["Mn", "1a", 0.9401, 0.7766, 0.7042], ["Fe", "1a", 0.0604, 0.2552, 0.2899], ["Fe", "1a", 0.5234, 0.7433, 0.2292], ["P", "1a", 0.1053, 0.7599, 0.3991], ["P", "1a", 0.4139, 0.7477, 0.9102], ["P", "1a", 0.5799, 0.2502, 0.0936], ["P", "1a", 0.8988, 0.2687, 0.5991], ["O", "1a", 0.1808, 0.7675, 0.5444], ["O", "1a", 0.2396, 0.5582, 0.326], ["O", "1a", 0.246, 0.9508, 0.3201], ["O", "1a", 0.2124, 0.2537, 0.6285], ["O", "1a", 0.2518, 0.9439, 0.8436], ["O", "1a", 0.2641, 0.2277, 0.096], ["O", "1a", 0.2989, 0.5372, 0.8391], ["O", "1a", 0.3124, 0.7582, 0.0539], ["O", "1a", 0.6876, 0.2424, 0.9508], ["O", "1a", 0.696, 0.4548, 0.1696], ["O", "1a", 0.7282, 0.7749, 0.9047], ["O", "1a", 0.7348, 0.0461, 0.1589], ["O", "1a", 0.7434, 0.0822, 0.6801], ["O", "1a", 0.7909, 0.7579, 0.372], ["O", "1a", 0.7663, 0.4729, 0.664], ["O", "1a", 0.8363, 0.2481, 0.4524]], "relaxed_in": "r²SCAN+U (U = 1.7 eV on Mn and 2.5 eV on Fe)", "starting_structure": "a calculated one from the Materials Project"}, "values": {"sites": {"Mg": {"Vzz_1e21_V_per_m2": 1.67, "asymmetry": 0.11, "isotope": "25Mg", "quadrupole_coupling_size_MHz": 8.03, "highest_NQR_line_MHz": 2.4}, "Mn1": {"Vzz_1e21_V_per_m2": 3.98, "asymmetry": 0.16, "Vzz_axis": "towards a neighbouring O", "isotope": "55Mn", "quadrupole_coupling_size_MHz": 31.8, "highest_NQR_line_MHz": 9.48}, "Mn2": {"Vzz_1e21_V_per_m2": 5.77, "asymmetry": 0.54, "Vzz_axis": "at 82° to its shortest bond (to O)", "isotope": "55Mn", "quadrupole_coupling_size_MHz": 46.1, "highest_NQR_line_MHz": 13.2}, "Fe1": {"Vzz_1e21_V_per_m2": 16.4, "asymmetry": 0.73}, "Fe2": {"Vzz_1e21_V_per_m2": -6.0, "asymmetry": 0.65}, "P1": {"Vzz_1e21_V_per_m2": -3.51, "asymmetry": 0.62}, "P2": {"Vzz_1e21_V_per_m2": 1.56, "asymmetry": 0.9}, "P3": {"Vzz_1e21_V_per_m2": 2.09, "asymmetry": 0.69}, "P4": {"Vzz_1e21_V_per_m2": 3.24, "asymmetry": 0.94}, "O1": {"Vzz_1e21_V_per_m2": 8.74, "asymmetry": 0.15, "isotope": "17O", "quadrupole_coupling_size_MHz": 5.41, "highest_NQR_line_MHz": 1.62}, "O2": {"Vzz_1e21_V_per_m2": -8.17, "asymmetry": 0.79, "isotope": "17O", "quadrupole_coupling_size_MHz": 5.06, "highest_NQR_line_MHz": 1.38}, "O3": {"Vzz_1e21_V_per_m2": -8.1, "asymmetry": 0.77, "isotope": "17O", "quadrupole_coupling_size_MHz": 5.02, "highest_NQR_line_MHz": 1.38}, "O4": {"Vzz_1e21_V_per_m2": 10.3, "asymmetry": 0.21, "isotope": "17O", "quadrupole_coupling_size_MHz": 6.36, "highest_NQR_line_MHz": 1.89}, "O5": {"Vzz_1e21_V_per_m2": 7.99, "asymmetry": 0.22, "isotope": "17O", "quadrupole_coupling_size_MHz": 4.95, "highest_NQR_line_MHz": 1.47}, "O6": {"Vzz_1e21_V_per_m2": 8.9, "asymmetry": 0.41, "isotope": "17O", "quadrupole_coupling_size_MHz": 5.51, "highest_NQR_line_MHz": 1.6}, "O7": {"Vzz_1e21_V_per_m2": 9.68, "asymmetry": 0.46, "isotope": "17O", "quadrupole_coupling_size_MHz": 5.99, "highest_NQR_line_MHz": 1.73}, "O8": {"Vzz_1e21_V_per_m2": 8.98, "asymmetry": 0.59, "isotope": "17O", "quadrupole_coupling_size_MHz": 5.56, "highest_NQR_line_MHz": 1.57}, "O9": {"Vzz_1e21_V_per_m2": 9.4, "asymmetry": 0.64, "isotope": "17O", "quadrupole_coupling_size_MHz": 5.82, "highest_NQR_line_MHz": 1.63}, "O10": {"Vzz_1e21_V_per_m2": 8.84, "asymmetry": 0.54, "isotope": "17O", "quadrupole_coupling_size_MHz": 5.47, "highest_NQR_line_MHz": 1.56}, "O11": {"Vzz_1e21_V_per_m2": 8.84, "asymmetry": 0.39, "isotope": "17O", "quadrupole_coupling_size_MHz": 5.47, "highest_NQR_line_MHz": 1.6}, "O12": {"Vzz_1e21_V_per_m2": 8.26, "asymmetry": 0.42, "isotope": "17O", "quadrupole_coupling_size_MHz": 5.12, "highest_NQR_line_MHz": 1.49}, "O13": {"Vzz_1e21_V_per_m2": -9.66, "asymmetry": 0.48, "isotope": "17O", "quadrupole_coupling_size_MHz": 5.98, "highest_NQR_line_MHz": 1.72}, "O14": {"Vzz_1e21_V_per_m2": 9.36, "asymmetry": 0.23, "isotope": "17O", "quadrupole_coupling_size_MHz": 5.79, "highest_NQR_line_MHz": 1.72}, "O15": {"Vzz_1e21_V_per_m2": 8.02, "asymmetry": 0.75, "isotope": "17O", "quadrupole_coupling_size_MHz": 4.96, "highest_NQR_line_MHz": 1.37}, "O16": {"Vzz_1e21_V_per_m2": 9.0, "asymmetry": 0.09, "isotope": "17O", "quadrupole_coupling_size_MHz": 5.57, "highest_NQR_line_MHz": 1.67}}}, "ground_state": {"method": "r²SCAN+U", "program": "dft", "energy_above_hull_meV_per_atom": 43, "magnetic_order": "antiferromagnetic", "kind_of_order_is_decided_in_this_method": false}, "notes_on_the_results": {"notes": ["By Löwdin's projections, Mn1's d orbitals hold 4.98 electrons, and dxy + dx²−y² − (dxz + dyz)/2 − dz² is +0.28, with z along the axis of Vzz; Mn2's d orbitals hold 5.17 electrons, and dxy + dx²−y² − (dxz + dyz)/2 − dz² is +0.02, with z along the axis of Vzz. These counts move charge from anions to cations, so they compare only between sites with like neighbours, and to about 0.03 electron. A positive imbalance makes Vzz more positive, but uneven p orbitals, which aren't counted, often outweigh it.", "Where the asymmetry is near 1, Vzz's sign and axis say little.", "The remaining notes are on the crystal's structure and ground state.", "The magnetic order is undecided, since the lowest states are too close to rank with confidence.", "The electrons with a U may settle in several states, and this is the lowest that a search found in this cell."]}, "run_times": {"this_property": ["r²SCAN+U single point with electric field gradients (50 atoms, 64 k-points, spin-polarised): 1.8 min on 16 vCPUs (AMD EPYC).", "r²SCAN+U single point (50 atoms, 64 k-points, spin-polarised): 2.6 min on 16 vCPUs (AMD EPYC).", "Together these used 69 vCPU-minutes."]}}